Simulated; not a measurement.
{"formula": "Y2SiSe", "space_group": "R-3m", "property": "relaxed structure and formation energy", "method": {"name": "r²SCAN", "program": "dft", "known_error": "On compounds other than oxides and halides in our tests, it missed measured formation enthalpies by 0.06 eV per atom and volumes by 1.6% on average. Its competing phases and elements may have used any of our builds. Put on one zero, their energies agreed within 0.13 meV per atom in nine of ten, but about one magnetic run in fifty ended in another state."}, "notes": ["A learned potential took the relaxation's first steps, and DFT finished it. No distortion of lower symmetry was looked for, except any that an order of spins or orbitals brings, so the crystal may be unstable against one.", "The hull is built from a list of measured and predicted phases of these elements, in the same method. Most of those were relaxed by a learned potential and then loosely by DFT, which in a few left the potential's cell as it was.", "In our tests the cohesive energies of 22 transition metals missed by 0.4 eV per atom on average, and a compound carries its elements' errors in proportion.", "The states at the Fermi level are averaged over about 0.1 eV.", "The formation energy is relative to hcp Y (ferromagnetic in r²SCAN, unlike the real metal; the moments lower that metal by about 40 meV per Y atom), diamond Si and trigonal Se."], "values": {"formation_energy_eV_per_atom": -1.512, "energy_above_hull_meV_per_atom": 28, "cohesive_energy_eV_per_atom": 5.37, "band_gap_eV": 0.0, "states_at_fermi_level_per_eV_per_atom": 0.15, "unenhanced_sommerfeld_coefficient_mJ_per_K2_per_mol_of_atoms": 0.34, "density_g_per_cm3": 4.75, "volume_Å3_per_atom": 24.9, "magnetic_order": "none", "dimensions_of_bonding": 3, "is_polar": false, "nearest_neighbours_Å": {"Y–Si": 2.86, "Y–Se": 2.98}, "neighbours": {"Y": "3 Si at 2.86 Å and 3 Se at 2.98 Å", "Si": "6 Y at 2.86 Å [octahedron]", "Se": "6 Y at 2.98 Å [SeY₆ octahedron]"}, "shortest_distances_of_other_pairs_Å": {"Y–Y": 3.98}, "lowest_mixture_of_other_formulas": [{"formula": "Y3SiSe2", "space_group": "Immm", "share_of_atoms": 0.75, "formation_energy_eV_per_atom": -1.754, "structure_is_by_analogy": true}, {"formula": "YSi", "space_group": "Cmcm", "share_of_atoms": 0.25, "formation_energy_eV_per_atom": -0.9, "structure_is_from": "the Materials Project"}], "energy_above_that_mixture_meV_per_atom": 28}, "structure": {"cell": {"a": 4.11, "c": 20.428}, "sites": [["Y", "6c", 0, 0, 0.255], ["Si", "3a", 0, 0, 0], ["Se", "3b", 0, 0, 0.5]], "relaxed_in": "r²SCAN", "before_relaxation": {"source": "a calculated one from the Alexandria database", "space_group": "R-3m", "cell": {"a": 4.107, "c": 20.433}, "sites": [["Y", "6c", 0, 0, 0.2547], ["Si", "3a", 0, 0, 0], ["Se", "3b", 0, 0, 0.5]]}}, "notes_on_the_results": {"notes": ["Through its 3 Se, Y shares edges with 3 Y, and corners with 9 Y (Y–Se–Y 87 to 180°). That count leaves out Si.", "Another structure of this formula, one from Alexandria in space group I4_1/amd, lies 16 meV per atom below the crystal. That structure has a formation energy of −1.528 eV per atom and 24.7 Å³ per atom, and is listed with 8 atoms in its primitive cell. On its own mesh of k-points, that structure's gap is zero in r²SCAN.", "No lower state came from starting with parallel spins.", "Its electrons could fill whole bands, but these overlap the next by at least 0.72 eV."]}, "run_times": {"relaxation_and_ground_state": ["The learned potential PET-MAD, first guess at the structure, which DFT may not use (4 atoms): 15 s on 4 vCPUs (AMD EPYC).", "r²SCAN single point, 4 runs (4 atoms): from 4 s (392 k-points, spin-polarised, light settings) to 8 s (108 k-points, spin-polarised) on 4 vCPUs, summing to 20 s.", "r²SCAN relaxation (4 atoms, 400 k-points, 4 steps): 5 s on 4 vCPUs (AMD EPYC).", "r²SCAN relaxation (4 atoms, 2,048 k-points, 5 steps): 13 s on 16 vCPUs (Intel Xeon).", "r²SCAN single point with band energies (4 atoms, 500 k-points, bands at 213 k-points): 5 s on 4 vCPUs (AMD EPYC).", "Together these used 6.5 vCPU-minutes."]}}